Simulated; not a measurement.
{"material": "amorphous SiO₂/largely crystalline HfO₂ with an oxide layer of B, at 3.6×10¹⁴ cations/cm²", "family": "thinner and thicker dipole layers between amorphous silica and largely crystalline hafnia", "design": {"dopant": "B", "codopant": null, "share": 50, "cations": 4}, "added_cations_1e14_per_cm2": {"B": 3.63}, "method": "Learned potentials made this structure. NEP89 quenched the two films, and PET-MAD relaxed them, and then, with every mass set to 25 u, melted the middle of the stack at 5000 K, held it at 3200 K for 4.5 ps, cooled it to 1400 K in 9 ps and then to 100 K, and relaxed it. r²SCAN at 500 eV (PAW, Γ point, dipole correction) then relaxed it for up to 12 steps, towards 0.12 eV/Å. Atoms tagged 0 stayed where the potentials put them, and those tagged 2 moved as one body. The undoped stacks' and crystalline oxides' values were calculated beforehand in the DFT code, with the same PAW files. A threshold shift is the vacuum step of a blank, which is the same stack with a layer of HfO₂, less this stack's. The blank's layer has as many cations as this one. What HSE06 adds to the blank is taken from a blank with eight. No cell was tested for whether bonds still join the silica to the hafnia.", "check_against_measurements": "At this dose the method failed its check. With La, Al and Y, mean shifts from the blank were 0.165 V off, where predicting no shift gives 0.166, though the three came out in the measured order. From the stack with no layer, which wasn't the check's zero, they were 0.05 V off. The measured values were interpolated or scaled from other doses, and the other elements and quantities are unchecked at this one. No measured shift was compared for B.", "limits": "There is no silicon channel, gate metal or fixed charge, and the layer was put at the interface by hand. The potentials have no explicit long-range electrostatics. PET-MAD's energies favour large dipoles more than r²SCAN's do, so it probably exaggerates differences between layers. The slab's free faces can set its gap. The melt's height is fixed by an assumed volume for each oxide, which the added thickness mostly repeats.", "note": "This is one small glass. Its step scatters from glass to glass by 0.6 to 1.2 V, depending on the layer, so only the mean of many is a prediction. A state's shares are as the DFT code divides it among the atoms, and another division would give other shares.", "zero_of_the_shifts": "The blank only adds HfO₂ to HfO₂, which should shift nothing, yet its vacuum step lies 0.21 ± 0.05 V from that of the stack with no layer, for an unknown cause. So the zero of these shifts is unsure by about that much, and those from the blank were mostly more negative than the measured ones. This layer's mean shift is negative from the blank and positive from the stack with no layer, so the calculation doesn't show which way it moves a threshold.", "threshold_shift_of_all_cells_V": {"mean": -0.098, "standard_error": 0.08, "cells": 127, "mean_from_the_stack_with_no_layer": 0.111}, "r2SCAN": {"vacuum_step_hafnia_less_silica_eV": -1.439, "slab_gap_eV": 4.172, "highest_filled_state_shares": {"O": 0.95, "Si": 0.0, "Hf": 0.05, "B": 0.01}, "lowest_empty_state_shares": {"O": 0.38, "Si": 0.0, "Hf": 0.61, "B": 0.01}, "threshold_shift_V": 1.114, "largest_force_left_eV_per_angstrom": 0.11, "dopants": {"B": {"effective_coordination_number": 2.96, "oxygen_bond_angstrom": 1.375, "share_of_its_oxygens_on_Si": 0.25, "share_of_its_oxygens_on_Hf": 0.75}}, "Si_O_Si_bridges": 44, "oxygens_on_one_Si": 8, "O_O_bonds": 0}, "structure_from_the_learned_potentials": {"cell_angstrom": [10.5, 10.5, 28.0], "elements": "O Si O O O O Si O O O Si O O O Si O O Si O Si O Si O O O Si O Si Si O Si Si O O O O Si O O O O O Si O O O O O Si Si Si Si O O O O O O O O Si O O Si Si Si O O Si O Si O Hf O O O Hf Hf Hf O O O Hf Hf O O O Hf Hf O O Hf O O O O Hf O O Hf Hf Hf O O O O O O Hf O Hf O O O O O Hf O Hf Hf O Hf O Hf O O O O O O Hf O Hf O O O O O Hf Hf O O O O O O B O O B O O B B", "tags": "1010111101100101101110101000101111011100001000010010101001000001011011002222222111221221121211111221122211222111212121212121212122112212121112111111111111", "positions_angstrom": [[5.906, 2.86, 12.966], [9.276, 6.598, 8.933], [3.317, 0.823, 11.648], [2.996, 5.014, 5.216], [7.53, 3.009, 10.914], [9.865, 8.851, 11.166], [2.164, 7.236, 12.29], [0.677, 0.444, 12.188], [1.563, 6.036, 6.947], [9.052, 6.363, 10.51], [1.92, 1.49, 12.174], [9.256, 2.443, 7.501], [2.486, 1.594, 8.941], [9.192, 9.871, 13.466], [8.118, 1.306, 7.39], [8.663, 0.653, 11.109], [4.727, 9.152, 11.317], [5.619, 5.34, 8.487], [2.858, 4.343, 9.746], [4.803, 0.2, 11.819], [8.51, 2.902, 13.361], [3.418, 9.474, 7.47], [5.887, 7.263, 13.141], [8.483, 7.932, 8.415], [5.186, 0.359, 13.42], [4.455, 5.193, 5.919], [5.246, 6.572, 5.557], [1.819, 4.564, 6.284], [5.735, 1.737, 14.121], [4.248, 5.209, 7.577], [3.658, 5.637, 10.313], [1.892, 3.021, 9.637], [6.533, 7.165, 17.893], [2.267, 8.466, 11.218], [0.328, 7.123, 8.88], [8.59, 7.295, 12.828], [9.717, 10.251, 11.977], [3.678, 7.14, 9.601], [0.644, 3.569, 8.788], [4.739, 2.2, 7.633], [10.146, 8.079, 6.506], [4.772, 8.794, 6.895], [9.696, 7.324, 11.674], [6.522, 4.073, 7.968], [7.016, 1.912, 6.356], [3.622, 9.763, 9.073], [6.17, 6.789, 8.015], [5.98, 0.889, 10.963], [5.922, 2.996, 6.877], [5.887, 7.631, 6.642], [7.403, 1.44, 10.425], [8.675, 8.676, 6.989], [0.834, 9.302, 15.828], [8.685, 10.321, 7.038], [1.472, 2.636, 11.129], [0.257, 4.085, 6.181], [2.465, 3.141, 6.805], [0.607, 6.788, 12.287], [2.119, 8.528, 7.324], [7.323, 1.287, 8.804], [10.026, 3.853, 7.634], [3.101, 0.407, 6.737], [5.366, 3.873, 5.617], [7.305, 6.54, 13.399], [0.922, 7.451, 7.386], [7.308, 3.505, 12.448], [7.277, 5.075, 12.741], [9.201, 5.213, 8.035], [3.573, 8.643, 10.265], [5.236, 5.231, 10.058], [3.167, 1.871, 7.485], [7.318, 8.254, 6.152], [9.692, 2.396, 21.254], [8.337, 9.4, 22.715], [3.086, 5.896, 22.724], [8.336, 5.895, 22.716], [9.705, 5.894, 21.247], [7.035, 4.143, 22.353], [9.704, 9.397, 21.246], [4.82, 5.777, 15.274], [2.116, 1.752, 16.515], [1.242, 4.829, 17.933], [1.79, 7.645, 22.354], [7.042, 7.646, 22.346], [1.208, 4.323, 15.627], [8.278, 0.66, 20.764], [5.887, 2.398, 22.782], [2.694, 3.088, 15.266], [8.33, 7.774, 18.636], [3.028, 4.138, 20.773], [1.278, 7.494, 17.416], [1.782, 0.648, 22.361], [3.097, 5.956, 11.801], [8.473, 8.526, 16.354], [9.053, 5.931, 19.019], [9.566, 1.53, 14.951], [5.501, 9.209, 17.539], [0.634, 2.396, 22.784], [5.557, 4.143, 20.969], [5.388, 2.428, 17.369], [2.764, 3.892, 18.758], [4.452, 5.896, 21.252], [0.309, 4.143, 20.971], [5.897, 5.901, 22.774], [9.815, 0.551, 17.268], [9.492, 2.391, 19.177], [3.041, 7.648, 20.77], [5.556, 0.65, 20.97], [4.44, 2.397, 21.261], [4.765, 2.41, 15.236], [1.155, 0.981, 17.99], [3.913, 5.907, 18.943], [5.898, 9.394, 22.776], [7.209, 1.479, 14.81], [5.567, 7.647, 20.958], [9.568, 9.314, 19.162], [7.035, 0.649, 22.353], [4.435, 2.58, 19.09], [4.452, 9.398, 21.254], [9.597, 10.087, 15.38], [3.078, 2.399, 22.742], [2.9, 7.737, 18.632], [8.279, 4.137, 20.765], [8.442, 4.011, 18.429], [0.645, 5.899, 22.778], [4.072, 7.74, 16.888], [3.086, 9.399, 22.726], [1.66, 2.355, 19.196], [0.308, 0.65, 20.97], [3.027, 0.66, 20.775], [5.16, 5.76, 17.225], [5.114, 0.509, 17.022], [1.784, 4.143, 22.36], [8.329, 2.398, 22.733], [7.108, 9.583, 18.635], [0.319, 7.646, 20.961], [3.869, 3.988, 16.999], [8.292, 7.648, 20.76], [8.427, 0.637, 18.715], [4.583, 7.532, 14.571], [7.588, 6.699, 15.037], [0.644, 9.393, 22.777], [6.553, 4.388, 17.587], [6.214, 8.596, 15.566], [2.814, 7.676, 13.707], [4.278, 9.127, 19.121], [7.428, 7.914, 15.65], [2.233, 2.198, 13.591], [1.902, 9.606, 17.977], [0.521, 4.491, 16.811], [7.274, 2.083, 17.987], [9.681, 4.192, 16.929], [8.462, 2.002, 14.382], [1.261, 8.773, 17.001]]}, "structure_after_r2SCAN": {"cell_angstrom": [10.5, 10.5, 28.0], "elements": "O Si O O O O Si O O O Si O O O Si O O Si O Si O Si O O O Si O Si Si O Si Si O O O O Si O O O O O Si O O O O O Si Si Si Si O O O O O O O O Si O O Si Si Si O O Si O Si O Hf O O O Hf Hf Hf O O O Hf Hf O O O Hf Hf O O Hf O O O O Hf O O Hf Hf Hf O O O O O O Hf O Hf O O O O O Hf O Hf Hf O Hf O Hf O O O O O O Hf O Hf O O O O O Hf Hf O O O O O O B O O B O O B B", "tags": "1010111101100101101110101000101111011100001000010010101001000001011011002222222111221221121211111221122211222111212121212121212122112212121112111111111111", "positions_angstrom": [[5.677, 2.72, 13.064], [9.276, 6.598, 8.933], [3.16, 0.686, 11.631], [2.996, 5.014, 5.216], [7.326, 2.881, 10.991], [9.647, 8.744, 11.146], [1.972, 7.188, 12.221], [0.493, 0.326, 12.076], [1.563, 6.036, 6.947], [8.961, 6.279, 10.47], [1.75, 1.344, 12.126], [9.256, 2.443, 7.501], [2.486, 1.594, 8.941], [9.021, 9.734, 13.449], [8.118, 1.306, 7.39], [8.462, 0.543, 11.135], [4.597, 9.02, 11.314], [5.619, 5.34, 8.487], [2.869, 4.266, 9.748], [4.655, 0.075, 11.785], [8.262, 2.708, 13.471], [3.418, 9.474, 7.47], [5.579, 7.009, 13.141], [8.483, 7.932, 8.415], [5.039, 0.193, 13.376], [4.455, 5.193, 5.919], [5.246, 6.572, 5.557], [1.819, 4.564, 6.284], [5.48, 1.547, 14.166], [4.248, 5.209, 7.577], [3.591, 5.618, 10.273], [1.866, 2.984, 9.65], [6.13, 6.756, 17.847], [2.116, 8.413, 11.144], [0.328, 7.123, 8.88], [8.301, 7.178, 12.773], [9.529, 10.139, 11.963], [3.567, 7.105, 9.537], [0.644, 3.569, 8.788], [4.739, 2.2, 7.633], [10.146, 8.079, 6.506], [4.772, 8.794, 6.895], [9.481, 7.233, 11.687], [6.522, 4.073, 7.968], [7.016, 1.912, 6.356], [3.622, 9.763, 9.073], [6.17, 6.789, 8.015], [5.796, 0.778, 10.883], [5.922, 2.996, 6.877], [5.887, 7.631, 6.642], [7.243, 1.346, 10.426], [8.675, 8.676, 6.989], [0.409, 8.959, 15.875], [8.685, 10.321, 7.038], [1.393, 2.558, 11.117], [0.257, 4.085, 6.181], [2.465, 3.141, 6.805], [0.411, 6.747, 12.288], [2.119, 8.528, 7.324], [7.323, 1.287, 8.804], [10.026, 3.853, 7.634], [3.101, 0.407, 6.737], [5.366, 3.873, 5.617], [7.046, 6.374, 13.367], [0.922, 7.451, 7.386], [7.093, 3.329, 12.531], [7.093, 4.902, 12.755], [9.201, 5.213, 8.035], [3.458, 8.592, 10.225], [5.19, 5.264, 10.051], [3.167, 1.871, 7.485], [7.318, 8.254, 6.152], [9.202, 1.943, 21.296], [7.847, 8.947, 22.756], [2.596, 5.443, 22.766], [7.847, 5.442, 22.757], [9.215, 5.442, 21.289], [6.545, 3.69, 22.395], [9.215, 8.944, 21.287], [4.486, 5.405, 15.274], [1.715, 1.329, 16.581], [0.825, 4.471, 18.009], [1.3, 7.193, 22.396], [6.552, 7.194, 22.387], [0.804, 3.912, 15.716], [7.788, 0.207, 20.806], [5.397, 1.945, 22.824], [2.304, 2.7, 15.36], [7.884, 7.338, 18.692], [2.539, 3.685, 20.815], [0.803, 7.112, 17.433], [1.292, 0.195, 22.403], [2.932, 5.933, 11.725], [8.024, 8.326, 16.381], [8.587, 5.486, 19.085], [9.287, 1.291, 15.058], [5.049, 8.781, 17.622], [0.144, 1.943, 22.825], [5.068, 3.691, 21.011], [4.967, 2.014, 17.421], [2.326, 3.472, 18.805], [3.962, 5.443, 21.293], [-0.181, 3.691, 21.013], [5.407, 5.448, 22.816], [9.372, 0.164, 17.322], [9.04, 1.927, 19.225], [2.551, 7.195, 20.811], [5.066, 0.197, 21.011], [3.95, 1.944, 21.302], [4.426, 2.069, 15.28], [0.711, 0.582, 18.052], [3.488, 5.471, 18.994], [5.408, 8.942, 22.817], [6.932, 1.29, 14.9], [5.077, 7.195, 20.999], [9.112, 8.876, 19.197], [6.545, 0.196, 22.394], [3.969, 2.142, 19.118], [3.962, 8.945, 21.295], [9.224, 9.817, 15.403], [2.588, 1.946, 22.784], [2.433, 7.282, 18.651], [7.789, 3.684, 20.807], [7.997, 3.56, 18.489], [0.155, 5.447, 22.82], [3.632, 7.296, 16.935], [2.596, 8.946, 22.767], [1.197, 1.962, 19.251], [-0.182, 0.198, 21.012], [2.537, 0.207, 20.816], [4.732, 5.341, 17.239], [4.748, 0.09, 17.073], [1.294, 3.69, 22.402], [7.839, 1.945, 22.775], [6.631, 9.125, 18.759], [-0.171, 7.194, 21.002], [3.445, 3.595, 17.03], [7.802, 7.195, 20.802], [7.954, 0.185, 18.755], [4.267, 7.176, 14.582], [7.302, 6.51, 14.998], [0.154, 8.94, 22.818], [6.122, 3.968, 17.625], [5.77, 8.26, 15.608], [2.564, 7.573, 13.675], [3.794, 8.674, 19.164], [7.031, 7.669, 15.67], [1.979, 1.949, 13.596], [1.458, 9.201, 18.036], [0.105, 4.102, 16.888], [6.823, 1.671, 18.088], [9.268, 3.782, 17.019], [8.2, 1.798, 14.484], [0.817, 8.4, 17.042]]}, "run_times": ["melt and quench of 2 cells with the learned potential PET-MAD, 64 runs (154 atoms): 2,157 to 5,452 s each on 4 vCPUs (AMD EPYC, Intel Xeon).", "r²SCAN relaxation, 128 runs (154 atoms): 102 to 802 s each on 16 vCPUs (AMD EPYC, Intel Xeon).", "HSE06 single point, 4 runs (154 atoms): 323 to 417 s each on 16 vCPUs (AMD EPYC)."]}